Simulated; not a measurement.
{"formula": "RhPt9Sn2", "space_group": "P4/mmm", "property": "relaxed structure and formation energy", "method": {"name": "r²SCAN", "program": "our DFT code", "known_error": "On alloys and other crystals with few anions or none in our tests, it missed measured formation enthalpies by 0.05 eV per atom and volumes by 1.5% on average. Its competing phases and elements may have used any of our builds. Put on one zero, their energies agreed within 0.13 meV per atom in nine of ten, but about one magnetic run in fifty ended in another state."}, "notes": ["A learned potential took the relaxation's first steps, and DFT finished it. No distortion of lower symmetry was looked for, except any that an order of spins or orbitals brings, so the crystal may be unstable against one.", "The values with spin–orbit coupling rest on a further run, with no atom moved and the spins started along c. All the others leave it out. In our tests on six compounds, our DFT code and VASP differed by 0.01 eV per atom on average in the coupling's effect on the formation energy.", "The hull is built from a list of measured and predicted phases of these elements, in the same method. Most of those were relaxed by a learned potential and then loosely by DFT, which in a few left the potential's cell as it was.", "In our tests the cohesive energies of 22 transition metals missed by 0.4 eV per atom on average, and a compound carries its elements' errors in proportion.", "The states at the Fermi level are averaged over about 0.1 eV.", "A label such as Pt1 counts that element's sites, in the structure's order.", "The formation energy is relative to fcc Rh, fcc Pt and grey Sn.", "Our list of phases has no other structure of this formula, so none was compared.", "r²SCAN puts grey tin, the reference for Sn, about 0.1 eV per atom too far below white tin, the metal (against the real difference in Mehl et al., arXiv:2010.07168). So a metal's formation energy can be about 0.1 eV too high for each Sn atom, as our fit to measured intermetallics also finds, with a wide scatter. That changes its energy above the hull only where elemental Sn is a competing phase.", "The magnetic orders were compared without spin–orbit coupling, which is strong on Rh, and can change which is lowest.", "r²SCAN can give a metal moments that are too large, or that the real one lacks, and can choose the wrong order."], "caution": "Some of these results are doubtful; see the notes after them.", "structure": {"cell": {"a": 3.985, "c": 12.022}, "sites": [["Rh", "1a", 0, 0, 0], ["Pt", "1c", 0.5, 0.5, 0], ["Pt", "2e", 0, 0.5, 0.5], ["Pt", "2h", 0.5, 0.5, 0.3314], ["Pt", "4i", 0, 0.5, 0.161], ["Sn", "2g", 0, 0, 0.3284]], "relaxed_in": "r²SCAN", "before_relaxation": {"source": "a calculated one from the Alexandria database", "space_group": "P4/mmm", "cell": {"a": 4.018, "c": 12.087}, "sites": [["Rh", "1a", 0, 0, 0], ["Pt", "1c", 0.5, 0.5, 0], ["Pt", "2e", 0, 0.5, 0.5], ["Pt", "2h", 0.5, 0.5, 0.3311], ["Pt", "4i", 0, 0.5, 0.1615], ["Sn", "2g", 0, 0, 0.3285]]}}, "values": {"formation_energy_eV_per_atom": -0.224, "energy_above_hull_meV_per_atom": 46, "cohesive_energy_eV_per_atom": 5.48, "band_gap_eV": 0.0, "states_at_fermi_level_per_eV_per_atom": 0.9, "unenhanced_sommerfeld_coefficient_mJ_per_K2_per_mol_of_atoms": 2.12, "density_g_per_cm3": 18.24, "volume_Å3_per_atom": 15.91, "magnetic_order": "ferromagnetic", "kind_of_order_is_decided_in_this_method": false, "net_moment_μB_per_formula_unit": 3.16, "formation_energy_with_spin_orbit_eV_per_atom": -0.198, "band_gap_with_spin_orbit_eV": 0.0, "states_at_fermi_level_with_spin_orbit_per_eV_per_atom": 0.91, "dimensions_of_bonding": 3, "is_polar": false, "nearest_neighbours_Å": {"Pt–Pt": 2.78, "Rh–Pt": 2.78, "Pt–Sn": 2.82}, "neighbours": {"Rh": "12 Pt (8 at 2.78 and 4 at 2.82 Å) [cuboctahedron]", "Pt1": "8 Pt at 2.78 Å and 4 Rh at 2.82 Å [cuboctahedron]", "Pt2": "8 Pt (4 at 2.82 and 4 at 2.84 Å) and 4 Sn at 2.87 Å [cuboctahedron]", "Pt3": "4 Sn at 2.82 Å and 8 Pt (4 at 2.84 and 4 at 2.86 Å) [cuboctahedron]", "Pt4": "2 Rh at 2.78 Å, 8 Pt (2 at 2.78, 4 at 2.82 and 2 at 2.86 Å) and 2 Sn at 2.83 Å [cuboctahedron]", "Sn": "12 Pt (4 at 2.82, 4 at 2.83 and 4 at 2.87 Å) [cuboctahedron]"}, "shortest_distances_of_other_pairs_Å": {"Rh–Sn": 3.95, "Rh–Rh": 3.98, "Sn–Sn": 3.98}, "lowest_mixture_of_other_formulas": [{"formula": "Pt3Sn", "space_group": "Pm-3m", "share_of_atoms": 0.667, "formation_energy_eV_per_atom": -0.393, "structure_is_from": "the Materials Project"}, {"formula": "RhPt3", "space_group": "I4/mmm", "share_of_atoms": 0.333, "formation_energy_eV_per_atom": -0.025, "structure_is_from": "the Materials Project"}], "energy_above_that_mixture_meV_per_atom": 46}, "notes_on_the_results": {"notes": ["The magnetic order is undecided, since the lowest states are too close to rank with confidence."]}, "run_times": {"relaxation_and_ground_state": ["The learned potential PET-MAD, first guess at the structure, which DFT may not use (12 atoms): 13 s on 4 vCPUs (AMD EPYC).", "Our DFT code, r²SCAN single point, 6 runs (12 atoms): from 9 s (243 k-points, light settings) to 27 s (200 k-points, spin-polarised, light settings) on 4 vCPUs, summing to 1.7 min.", "Our DFT code, r²SCAN single point, 11 runs (spin-polarised): from 10 s (24 atoms, 100 k-points, light settings) to 1.8 min (48 atoms, 128 k-points) on 16 vCPUs, summing to 6.8 min.", "Our DFT code, r²SCAN relaxation, 4 runs (spin-polarised): from 9 s (12 atoms, 196 k-points, 5 steps) to 1.9 min (48 atoms, 60 k-points, 4 steps) on 16 vCPUs, summing to 3.9 min.", "Our DFT code, r²SCAN single point with band energies (12 atoms, 512 k-points, bands at 126 k-points, spin-polarised): 17 s on 16 vCPUs (AMD EPYC).", "Our DFT code, r²SCAN single point with density of states (12 atoms, 150 k-points, 1,200-point k-mesh for the density of states, spin-polarised): 15 s on 16 vCPUs (AMD EPYC).", "Our DFT code, r²SCAN+SOC single point with density of states (12 atoms, 150 k-points, 1,200-point k-mesh for the density of states): 42 s on 16 vCPUs (AMD EPYC).", "Together these used 3.3 vCPU-hours."]}}